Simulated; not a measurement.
{"material": "amorphous Sb₂₉Ge₂₁S₅₀", "nominal_atomic_percent": {"Ge": 21.0, "S": 50.0, "Sb": 29.0}, "how_its_cells_were_made": "A learned potential (a NEP) cooled 6 melts of about 100 atoms (starting temperature 1200 K) at 0.7 K/ps, under 0.3 GPa, and another, PET-MAD, annealed them. VASP, in r²SCAN+rVV10 without spin, then relaxed each glass's atoms and volume at 0 K. The melts were cooled under a load, which was chosen to bring six trial glasses near their measured densities. So fast a quench leaves more disorder than a real glass has, and the composition may really crystallise or unmix.", "cells": 6, "density": {"method": "The volume that VASP's r²SCAN+rVV10 gave after the learned potential's quench.", "known_error": "It was about 4% under the measured density in 32 chalcogenide glasses and films.", "g_per_cm3": 4.1}, "thermal_conductivity": {"method": "Calculated by the harmonic theory of Allen and Feldman, in r²SCAN+rVV10 without spin, by our plane-wave PAW DFT code. That relaxed each cell's atoms again at its volume, to 0.003 eV/Å, and found its force constants by perturbation theory, at 300 eV and Γ. They were interpolated to 4×4×4 wavevectors, with the long-ranged forces of the Born charges. Those forces are left out in cell 2, where the filled and empty levels at that k-point, which may be a defect's, lie within 0.5 eV, and the levels there are smeared by 0.05 eV. A mode's diffusivity sums its couplings to the others by the heat flux, and we gave that sum's delta function a Gaussian's standard deviation of 0.48 to 0.51 meV, which is four spacings of the lower half of the modes. The modes have Bose–Einstein statistics, and the structure is frozen at every temperature. Anharmonicity, the long free paths of sound waves, any electrons' heat and a film's interfaces are left out.", "known_error": "It usually reads low, and it failed its check on changes. For about 35 chalcogenide glasses and films at room temperature, it gave a median of about 0.75 of the measured value, and 0.6 to 1.15 for eight in ten. Most bulk selenides read about 0.7, as did Ge₂Sb₂Te₅, the best-measured film, while one laboratory's films and two Te-rich glasses mostly read high. It followed the changes among bulk Ge–Ga–Se glasses, but among like tellurides it did worse than assuming none. Other temperatures are unchecked, and many such glasses soften or crystallise below 600 K.", "numerical_tests": "In tests on about ten chalcogenide cells, another k-point moved the value at 300 K by up to 4%, and the recommended 500 eV by about 1% at most. Leaving out the Born charges' forces lowered it by 2 to 6%. VASP's force constants, with our own sum, gave 7% more in one cell. Twice the atoms moved GeSe₂'s by −1 ± 3%.", "at_300_k_w_per_m_k": 0.17, "its_standard_error_over_the_cells": 0.005, "by_cell_at_300_k_w_per_m_k": {"1": 0.185, "2": 0.152, "3": 0.16, "4": 0.17, "5": 0.176, "6": 0.176}, "thermal_diffusivity_at_300_k_mm2_per_s": 0.12, "by_temperature_w_per_m_k": {"100 K": 0.144, "150 K": 0.158, "200 K": 0.164, "250 K": 0.168, "300 K": 0.17, "400 K": 0.172, "500 K": 0.173, "600 K": 0.174}}, "minimum_thermal_conductivity": {"method": "Cahill and Pohl's formula, for comparison, with the speeds of sound from Voigt's averages of VASP's r²SCAN+rVV10 elastic constants. For those a learned potential proposed how the ions follow a strain.", "known_error": "It reads high. For about 35 chalcogenides, the value at 300 K was a median 1.3 times the measured one, and 1.1 to 2.1 for eight in ten. Such cells' Young's moduli average about 14% under the measured ones, so the speeds are probably a little low.", "longitudinal_and_transverse_speeds_km_per_s": [2.75, 1.54], "at_300_k_w_per_m_k": 0.35, "at_high_temperature_w_per_m_k": 0.36}, "thermodynamics": {"method": "Our harmonic sums over the same r²SCAN+rVV10 modes of our DFT code, at constant volume.", "known_error": "They weren't checked against measurements. They leave out anharmonicity, expansion, the glass transition and the configurational entropy.", "heat_capacity_j_per_g_k": {"100 K": 0.228, "150 K": 0.285, "200 K": 0.316, "250 K": 0.334, "300 K": 0.345, "400 K": 0.357, "500 K": 0.363, "600 K": 0.367}, "vibrational_entropy_at_300_k_j_per_k_and_mole_of_atoms": 36.1, "zero_point_energy_mev_per_atom": 33.4}, "vibrations": {"method": "Our sums over the same harmonic r²SCAN+rVV10 modes and Allen–Feldman diffusivities of our DFT code, with the cells pooled. A participation ratio is 1 where all atoms share a mode's energy equally.", "known_error": "They weren't checked against measurements. In four cells of various glasses, VASP's wavenumbers agreed within about 5 cm⁻¹ (root mean square). So small a cell describes the lowest band poorly, and overstates a localised mode's participation ratio.", "columns": ["per cent of the modes", "their mean diffusivity in mm²/s", "per cent of the conductivity at 300 K", "their mean participation ratio at Γ", "per cent of the infrared intensity at Γ, by the Born charges of cells 1, 3, 4, 5 and 6"], "by_wavenumber_per_cm": {"0 to 50": [11.4, 0.354, 36.5, 0.34, 1.6], "50 to 100": [20.2, 0.18, 32.6, 0.39, 5.5], "100 to 150": [18.2, 0.095, 15.2, 0.32, 9.0], "150 to 200": [13.5, 0.045, 5.2, 0.2, 8.0], "200 to 250": [5.4, 0.027, 1.2, 0.07, 10.4], "250 to 300": [9.6, 0.049, 3.7, 0.11, 24.1], "300 to 350": [10.7, 0.043, 3.4, 0.12, 18.8], "350 to 400": [8.4, 0.032, 1.9, 0.1, 18.1], "400 to 450": [2.5, 0.014, 0.2, 0.06, 4.3]}}, "dielectric_response": {"method": "Perturbation theory in r²SCAN+rVV10 by our DFT code, on one shifted k-point, with the ions' part from the harmonic modes at Γ. One soft mode can dominate that part in a cell, so these are medians over cells 1, 3, 4, 5 and 6.", "known_error": "These weren't checked against measurements, and defect levels in a quenched cell's gap can inflate them. In 99 chalcogenide cells the electronic constant was a median 6% above that of a method in VASP, and the static one 9%. In cells 1, 3 and 4, the program warned that the k-points may be too few for this response.", "electronic_dielectric_constant": 9.52, "static_dielectric_constant": 18.7, "mean_born_charges_e": {"Ge": 2.41, "S": -1.98, "Sb": 1.65}}, "run_times": ["r²SCAN+rVV10 relaxation, perturbation theory with a field and Allen–Feldman sums in our DFT code, 5 runs (98 to 102 atoms): 560 to 754 s each on 16 vCPUs (AMD EPYC).", "r²SCAN+rVV10 relaxation, perturbation theory and Allen–Feldman sums in our DFT code (102 atoms): 657 s on 16 vCPUs (AMD EPYC)."]}